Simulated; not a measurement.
{"formula": "Pb2PtO4", "space_group": "Pbam", "property": "electric field gradients and quadrupole couplings", "method": {"name": "r²SCAN", "program": "dft", "known_error": "In our tests on 74 crystals, 83 quadrupole couplings of various elements lay typically 10% from the measured ones, and within 25% four times in five, though small ones can be far off."}, "notes": ["The gradients are for atoms at rest. Vzz is the tensor's principal value of largest size. A coupling is the size of eQVzz/h, for the isotope's tabulated quadrupole moment Q (Stone, IAEA, INDC(NDS)-0833, 2021). A site's number counts its element's sites in the structure's order.", "Spin–orbit coupling is left out, which can move the gradients at and beside Pb and Pt. In our tests it moved some heavy elements' by next to nothing, and Bi's in Bi₂Se₃ by over half.", "We haven't compared a gradient at Pb1 and Pb2 with measurement, so the known error doesn't cover it."], "caution": "The crystal's structure or ground state is in some doubt; see the notes after the results.", "values": {"sites": {"Pb1": {"Vzz_1e21_V_per_m2": -36.9, "asymmetry": 0.52}, "Pb2": {"Vzz_1e21_V_per_m2": -34.0, "asymmetry": 0.44}, "Pt": {"Vzz_1e21_V_per_m2": null}, "O1": {"Vzz_1e21_V_per_m2": -12.3, "asymmetry": 0.42, "Vzz_axis": "at 88° to its shortest bond (to Pt)", "isotope": "17O", "quadrupole_coupling_size_MHz": 7.6, "highest_NQR_line_MHz": 2.21}, "O2": {"Vzz_1e21_V_per_m2": -11.9, "asymmetry": 0.44, "Vzz_axis": "at 85° to its shortest bond (to Pt)", "isotope": "17O", "quadrupole_coupling_size_MHz": 7.34, "highest_NQR_line_MHz": 2.13}, "O3": {"Vzz_1e21_V_per_m2": -10.6, "asymmetry": 0.75, "Vzz_axis": "at 90° to its shortest bond (to Pt)", "isotope": "17O", "quadrupole_coupling_size_MHz": 6.56, "highest_NQR_line_MHz": 1.81}}}, "structure": {"cell": {"a": 8.065, "b": 9.086, "c": 6.311}, "sites": [["Pb", "4g", 0.114, 0.3277, 0], ["Pb", "4h", 0.1419, 0.6542, 0.5], ["Pt", "4e", 0, 0, 0.2508], ["O", "4g", 0.1058, 0.8948, 0], ["O", "4h", 0.124, 0.91, 0.5], ["O", "8i", 0.1675, 0.1649, 0.2498]], "relaxed_in": "r²SCAN", "starting_structure": "a measured one from the Crystallography Open Database"}, "ground_state": {"method": "r²SCAN", "program": "dft", "energy_above_hull_meV_per_atom": 5, "magnetic_order": "none"}, "notes_on_the_results": {"notes": ["In 10²¹ V/m², Vzz comes out as −14.8 (asymmetry 0.45) at Pt. That isn't given as a value, since it's what is left of large parts that cancel, on which our codes have disagreed.", "By Löwdin's projections, O1's p orbital along the axis of Vzz holds 1.82 electrons, and the two across it 1.55 each on average; O2's p orbital along the axis of Vzz holds 1.82 electrons, and the two across it 1.55 each on average; O3's p orbital along the axis of Vzz holds 1.86 electrons, and the two across it 1.56 each on average. These counts move charge from anions to cations, so they compare only between sites with like neighbours, and to about 0.03 electron. In our tests such counts followed large changes of a gradient, but not always those of about 10%.", "The remaining notes are on the crystal's structure and ground state.", "The ground state's band edges weren't searched for again with spin–orbit coupling, so its gap with that may be too wide.", "In our tests on compounds of Rh, Ir, Pd, Pt or Au with oxygen or a halogen, so narrow a gap in r²SCAN was typically 45 to 65% narrower than HSE06's, which may itself be too wide."]}, "run_times": {"this_property": ["r²SCAN single point with electric field gradients (28 atoms, 80 k-points): 14 s on 16 vCPUs (AMD EPYC).", "r²SCAN single point (28 atoms, 80 k-points): 21 s on 16 vCPUs (AMD EPYC).", "Together these used 9.3 vCPU-minutes."]}}